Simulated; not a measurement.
{"formula": "Ba8Bi4H2O", "space_group": "I4/mmm", "property": "electronic permittivity and Born charges", "method": {"name": "HSE06 perturbation theory, with the ions held, on the structure from r²SCAN+rVV10", "program": "dft", "known_error": "In our tests of HSE06 on 19 crystals without moments, the electronic permittivity was typically 2% from the measured one, and at worst 35% too low, but no tested crystal was molecular or hydrogen-bonded."}, "notes": ["The remaining notes are on the crystal's structure and ground state.", "The ground state's two gaps alone don't show whether spin–orbit coupling has inverted the bands.", "Without spin–orbit coupling, the gap in r²SCAN+rVV10 of a compound of Pb, Bi or Po can be far wider than the real one, as it is in PbTe and Bi₂Te₃.", "With spin–orbit coupling a gap in r²SCAN+rVV10 is usually too narrow, unless the bands are inverted, so it needn't be nearer the real one than the gap without."], "caution": "Some of these results are doubtful; see the notes after them.", "structure": {"cell": {"a": 5.225, "c": 38.235}, "sites": [["Ba", "4c", 0, 0.5, 0], ["Ba", "4d", 0, 0.5, 0.25], ["Ba", "4e", 0, 0, 0.084], ["Ba", "4e", 0, 0, 0.3403], ["Bi", "4e", 0, 0, 0.1795], ["Bi", "4e", 0, 0, 0.4328], ["O", "2a", 0, 0, 0], ["H", "4e", 0, 0, 0.271]], "relaxed_in": "r²SCAN+rVV10", "starting_structure": "a calculated one from the Materials Project"}, "values": {"electronic_permittivity": null, "refractive_index": null, "principal_refractive_indices": null, "birefringence": null, "reflectance_below_the_gap": null, "electronic_polarisability_Å3_per_formula_unit": null, "electronic_permittivity_tensor": null, "born_charges_e": null}, "ground_state": {"method": "r²SCAN+rVV10", "program": "dft", "energy_above_hull_meV_per_atom": 6, "magnetic_order": "none"}, "notes_on_the_results": {"notes": ["Those differ slightly, which adds to the error of any difference between the runs, and can by itself fail a check.", "The numbers that follow are only as calculated, and are too unsure to count as results. The response to a field didn't converge with the k-points of our usual mesh, and no finer one was run.", "Electronic permittivity ε∞, with the ions held: 8.40 in the plane of a and b and 8.00 along c, with a mean of 8.27. Well below the gap and above the vibrations, the mean gives a refractive index of 2.875, and the birefringence is 0.069, with the lower index for a field along c.", "Born charges in e, as means over directions, with their range over an element's sites: Ba +2.07 to +2.57, Bi −3.49 to −3.19, O −3.25, H −1.38.", "Where the gap without exact exchange is narrow or closed, as it is here, HSE06's electronic permittivity can be far off.", "Spin–orbit coupling more than halves the gap in r²SCAN+rVV10, so these values, which leave it out, may be far off.", "The structure's stability wasn't tested in HSE06. In r²SCAN+rVV10 a vibration at Γ is imaginary, at 84i cm⁻¹."]}, "run_times": {"this_property": ["HSE06 single point (15 atoms, 25 k-points): 19 s on 16 vCPUs (AMD EPYC).", "HSE06 DFPT permittivity and Born charges with their ground state (15 atoms, 25 k-points): 20 min on 32 vCPUs (AMD EPYC).", "r²SCAN DFPT permittivity and Born charges with their ground state (15 atoms, 25 k-points): 1.8 min on 16 vCPUs (AMD EPYC).", "r²SCAN DFPT permittivity and Born charges with their ground state (15 atoms, 49 k-points, 200-point k-mesh for the density and further k-points of its own for the field's response): 87 s on 16 vCPUs (AMD EPYC).", "Together these used 12 vCPU-hours."]}}